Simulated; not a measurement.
{"material": "amorphous Co₇₉B₁₁Si₁₀", "nominal_atomic_percent": {"B": 11.0, "Co": 79.0, "Si": 10.0}, "how_its_cells_were_made": "The learned potential PET-OMat-S 1.0 cooled 4 melts of about 100 atoms (starting temperature 2500 to 2700 K) at 68 to 74 K/ps, with its pressure corrected to DFT's, to 45% of their starting temperature, and then to 300 K in a few ps. VASP, in r²SCAN at one k-point, with collinear spin from a ferromagnetic start, then relaxed each glass's atoms and volume at 0 K. So fast a quench leaves more disorder than a real glass has, and the composition may really crystallise or unmix.", "cell": "Number 4 of 4. One cell's values scatter about the glass's.", "atoms_in_the_cell": {"B": 11, "Co": 79, "Si": 10}, "structure": {"method": "A learned potential's quench, relaxed in r²SCAN by VASP.", "cubic_cell_side_angstrom": 10.097, "positions_angstrom": {"B": [[1.07, 7.28, 4.04], [1.88, 5.97, 0.45], [9.58, 4.94, 2.51], [4.23, 4.34, 0.27], [4.54, 4.43, 5.31], [9.87, 2.71, 7.41], [1.59, 4.76, 5.69], [4.76, 2.63, 4.63], [5.77, 10.09, 4.52], [0.68, 8.87, 6.58], [3.0, 9.91, 3.47]], "Co": [[1.58, 1.21, 4.07], [8.84, 8.88, 7.26], [0.14, 6.06, 9.5], [4.59, 0.74, 0.31], [9.55, 7.93, 5.15], [6.87, 7.82, 4.24], [0.6, 9.02, 2.72], [8.58, 9.69, 9.42], [6.99, 7.4, 6.71], [5.83, 5.22, 1.09], [3.33, 5.24, 6.71], [2.82, 3.25, 5.07], [0.57, 10.02, 0.27], [8.38, 1.25, 7.64], [6.74, 1.4, 1.24], [2.38, 6.74, 8.47], [6.6, 9.43, 2.64], [4.35, 2.69, 9.08], [1.33, 6.86, 6.3], [0.14, 5.53, 4.58], [6.11, 1.38, 6.11], [4.69, 6.62, 2.65], [4.38, 0.7, 7.68], [8.93, 6.97, 3.02], [0.82, 4.6, 7.54], [8.67, 4.28, 6.54], [8.82, 3.07, 1.67], [6.41, 1.27, 8.93], [6.86, 5.62, 3.2], [9.22, 6.44, 7.24], [8.31, 2.17, 5.62], [2.54, 4.54, 9.29], [9.45, 7.97, 0.92], [0.44, 3.02, 5.49], [5.13, 6.34, 4.96], [9.06, 3.78, 9.05], [0.51, 8.18, 8.62], [4.49, 8.66, 3.99], [3.13, 2.37, 2.91], [8.07, 7.45, 9.19], [4.54, 8.69, 1.49], [0.8, 1.78, 1.65], [0.93, 6.29, 2.16], [8.64, 3.87, 3.95], [8.75, 0.31, 1.71], [1.98, 1.1, 6.48], [4.12, 8.77, 9.26], [2.66, 7.84, 2.73], [7.08, 7.4, 1.59], [3.83, 6.46, 0.3], [1.96, 8.09, 0.49], [4.69, 4.32, 3.35], [4.7, 3.06, 6.74], [6.84, 3.44, 10.05], [2.55, 0.53, 9.14], [6.48, 3.7, 4.95], [8.45, 5.45, 0.87], [6.15, 5.21, 6.72], [3.9, 0.84, 5.07], [4.85, 2.87, 1.41], [2.58, 0.14, 1.58], [1.06, 3.73, 3.23], [2.58, 8.96, 7.39], [7.15, 1.45, 3.71], [6.88, 3.15, 7.63], [1.05, 2.46, 9.07], [9.51, 1.66, 3.57], [5.04, 4.97, 8.69], [4.71, 7.14, 7.65], [9.9, 0.36, 5.6], [4.8, 0.76, 2.74], [2.69, 5.7, 4.19], [6.5, 9.32, 0.27], [5.13, 9.03, 6.25], [0.65, 4.18, 0.79], [2.91, 4.69, 1.81], [0.42, 0.37, 8.02], [7.51, 9.73, 5.61], [1.91, 9.0, 4.92]], "Si": [[8.67, 9.44, 3.71], [5.88, 7.1, 9.69], [7.44, 5.34, 8.66], [2.69, 2.55, 0.62], [7.99, 5.95, 5.15], [6.6, 9.32, 7.98], [2.59, 3.06, 7.47], [8.98, 1.74, 9.93], [3.41, 7.49, 5.74], [6.73, 3.45, 2.5]]}}, "density": {"method": "The volume that VASP's r²SCAN gave after the learned potential's quench.", "known_error": "Against 31 measured amorphous metals it was 3% high on average, and its root-mean-square error in a change was 9%.", "g_per_cm3": 8.15}}